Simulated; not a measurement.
{"formula": "Hf2V3Mn", "space_group": "R-3m", "property": "magnetic ground state among collinear orders", "method": {"name": "r²SCAN", "program": "dft", "known_error": "On metals of V to Ni other than oxides and halides in our tests, it told rightly whether a magnet has a net moment or is an antiferromagnet in 82 of 96, made strong magnets' net moments 14% too large on average, and gave moments to 13 of 22 that have no magnetic order. Its competing phases and elements may have used any of our builds. Put on one zero, their energies agreed within 0.13 meV per atom in nine of ten, but about one magnetic run in fifty ended in another state."}, "notes": ["The moments are spins alone, and a site's is that within a sphere whose radius is about 0.4 of its atom's shortest bond.", "The values with spin–orbit coupling rest on a further run, with no atom moved and the spins started along c. All the others leave it out.", "Moments that are too large can reverse the polarisation's sign, as they do in iron.", "In our tests r²SCAN made most magnetic metals' net moments too large, a few by over half. A weak moment can be several times too large, and even a large one may not be real."], "caution": "Some of these results are doubtful; see the notes after them.", "structure": {"cell": {"a": 5.21, "c": 12.416}, "sites": [["Hf", "6c", 0, 0, 0.3748], ["V", "9d", 0.5, 0, 0.5], ["Mn", "3a", 0, 0, 0]], "relaxed_in": "r²SCAN", "starting_structure": "a calculated one from the Alexandria database"}, "values": {"magnetic_order": "ferrimagnetic", "kind_of_order_is_decided_in_this_method": true, "net_moment_μB_per_formula_unit": 1.63, "magnetisation_T": 0.2, "site_moments_μB": {"Hf": 0.09, "V": 1.0, "Mn": -2.51}, "spin_polarisation_at_fermi_level_percent": -66, "with_spin_orbit": {"sizes_of_spin_moments_μB": {"V": 0.97, "Mn": 2.5}, "net_spin_moment_μB_per_formula_unit": 1.49}, "without_it_on_the_same_k_points": {"sizes_of_spin_moments_μB": {"V": 0.98, "Mn": 2.5}, "net_spin_moment_μB_per_formula_unit": 1.55}, "list_of_orders": [{"order": "the ground state's order (spins opposed in all of the Mn–V pairs at 2.56 Å, all at 4.49 Å and none of the Mn–Mn pairs at 5.12 Å)", "energy_meV_per_magnetic_atom": 0}, {"order": "spins opposed in all of the Mn–V pairs at 2.56 Å, half at 4.49 Å and 1/3 of the Mn–Mn pairs at 5.12 Å (1.0 μB on only 2/3 of the V)", "energy_meV_per_magnetic_atom": 43}, {"order": "spins opposed in all of the Mn–Mn pairs at 5.12 Å (no moment on V and 1.8 μB on Mn)", "energy_meV_per_magnetic_atom": 77}]}, "ground_state": {"method": "r²SCAN", "program": "dft", "energy_above_hull_meV_per_atom": 0}, "notes_on_the_results": {"notes": ["By their coarse meshes of k-points, the list's energies can be several meV off.", "The polarisation is averaged over about 0.1 eV, and is negative since it favours the minority spin.", "Spins are opposed in all of the Mn–V pairs at 2.56 Å and in none of the V–V pairs at 2.61 Å.", "This is the lowest state found from 22 collinear starts. The list's distances and energies, per V or Mn atom, are from rougher runs with fewer k-points, on one structure close to the final one. With the two compared states relaxed and with the full k-points, this state lies 50 meV per V or Mn atom below the state without moments."]}}